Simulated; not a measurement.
{"formula": "Sb8Se3S9", "space_group": "P-1", "property": "point defect", "of": {"defect": "N on S's site", "site": ["S", "2i", 0.4776, 0.8063, 0.2051]}, "method": {"name": "HSE06 supercell at one k-point, with the atoms held where r²SCAN+rVV10 left them after a search in PBEsol, and corrected for its size", "program": "VASP 6.6.1, with our DFT code for the band gap and the permittivities, and pydefect 0.10.1 for the correction", "known_error": "Only two deep acceptors' levels were checked, which were 0.06 and 0.13 eV deeper than measured."}, "notes": ["The remaining notes are on the crystal's structure and ground state.", "The gap in r²SCAN+rVV10 is typically 20 to 30% too narrow, by our tests."], "caution": "Some of these results are doubtful; see the notes after them.", "structure": {"cell": {"a": 7.746, "b": 11.295, "c": 12.222, "alpha": 90.31, "beta": 108.35, "gamma": 90}, "sites": [["Sb", "2i", 0.0511, 0.4671, 0.3536], ["Sb", "2i", 0.113, 0.3342, 0.9701], ["Sb", "2i", 0.1396, 0.8228, 0.5312], ["Sb", "2i", 0.2049, 0.96, 0.1508], ["Sb", "2i", 0.3083, 0.0334, 0.8532], ["Sb", "2i", 0.3606, 0.168, 0.473], ["Sb", "2i", 0.3928, 0.6721, 0.0293], ["Sb", "2i", 0.4448, 0.5336, 0.6462], ["Se", "2i", 0.0186, 0.1958, 0.7832], ["Se", "2i", 0.0961, 0.8691, 0.944], ["Se", "2i", 0.2711, 0.3048, 0.2863], ["S", "2i", 0.0633, 0.0613, 0.3783], ["S", "2i", 0.1461, 0.3757, 0.5458], ["S", "2i", 0.187, 0.5591, 0.1204], ["S", "2i", 0.2284, 0.6893, 0.7044], ["S", "2i", 0.3143, 0.4431, 0.8739], ["S", "2i", 0.3492, 0.6203, 0.4515], ["S", "2i", 0.3983, 0.1231, 0.0468], ["S", "2i", 0.4345, 0.9414, 0.6212], ["S", "2i", 0.4776, 0.8063, 0.2051]], "relaxed_in": "r²SCAN+rVV10", "starting_structure": "an ordered model of a disordered alloy, made by putting other elements into a structure from the Materials Project or the Crystallography Open Database and relaxing it with the learned potential PET-OMat"}, "values": {"host_band_gap_eV": 1.68, "stable_charges": null, "transition_levels": [{"charges": "+3/-1", "above_valence_band_eV": null, "below_conduction_band_eV": null}]}, "ground_state": {"method": "r²SCAN+rVV10", "program": "our DFT code", "energy_above_hull_meV_per_atom": 4, "magnetic_order": "none"}, "notes_on_the_results": {"notes": ["Charges from +3 to −1 were calculated, in a supercell of 80 atoms whose images lie 12.2 Å apart. There, at one mean-value k-point, away from Γ, VASP relaxed 18 defect structures with PBEsol, and then, with r²SCAN+rVV10, the best at each charge that the defect held. A relaxation stops, often at its first step in the second functional, once it is predicted to gain under 4 meV more in the first or 8 meV in the second, and that gain is counted. One that runs out of steps may have up to 50 meV left. The size correction (after Kumagai and Oba) uses a static permittivity of 12 to 106 by axis. Of three sites it is on the one that is lowest at a charge of −1, by 0.09 and 0.11 eV in PBEsol. Its other charges were started only there, and on another site its levels may differ. Of the nine sites that S has, only three were calculated.", "VASP then ran HSE06 on four of the defect's structures and on the perfect cell, with the atoms held. Those are the states that were stable in r²SCAN or might become so, and the hybrid hasn't tested any other charge. The valence-band top is the perfect cell's highest level, moved by r²SCAN's step from its k-point to the true top, and the gap of 1.7 eV is HSE06's by our DFT code. These values leave out spin–orbit coupling, which narrows the ground state's gap by 0.04 eV.", "As the Fermi level rises through the gap, the defect's charge seems to go from +3 to −1. (+3/−1) isn't settled: at a charge of 0, the search for a trapped hole found only one that has at most a quarter of its orbital on any one atom, and whose depth this method can't give. Whatever that state's energy, the charges +1 and −1 cross 0.38 eV above the valence-band top and 1.30 eV below the conduction-band bottom, so the acceptor level is at least that deep. The charge of +3 may not be stable at all, since the state at a charge of 0 may lie lower.", "Counting from the valence-band top, the study from r²SCAN+rVV10's energies, in the same gap, has (+3/−1) unsettled at 0.36 eV.", "At a charge of −1, it has 3 Sb at 2.09 to 2.15 Å, where S had 3 Sb at 2.53 to 2.70 Å, and lies 0.5 Å off the site. At a charge of +3, it has 1 S at 1.67 Å and 2 Sb at 2.06 to 2.37 Å, where S had 3 Sb at 2.53 to 2.70 Å (of which 1 Sb is now 4.79 Å away), and lies 2.0 Å off the site.", "At a charge of +2, HSE06 leaves a force of 0.9 eV/Å, net of any in the perfect cell, on an atom of a localised state that misses being stable by 0.18 eV, so that state might gain up to some tenths of an eV by relaxing.", "These further numbers aren't settled. By HSE06's own states, at +3, +2, +1 and −1, (+3/−1) lies 0.44 eV above the valence-band top.", "At a charge of +3 it has moved so far that it is really an interstitial beside a vacancy. Only the nearest neighbours are listed, so longer bonds may be left out."]}, "run_times": {"this_property": ["Our DFT code, r²SCAN single point, 2 runs (40 atoms): 12 s (12 k-points) and 31 s (45 k-points) on 16 vCPUs (AMD EPYC).", "Our DFT code, r²SCAN single point with band energies, 6 runs (40 atoms): from 18 s (12 k-points, bands at 15 k-points) to 62 s (12 k-points, bands at 69 k-points) on 16 vCPUs (AMD EPYC), summing to 3.8 min.", "Our DFT code, HSE06 single point with band energies (40 atoms, 6 k-points, bands at 5 k-points): 7.8 min on 32 vCPUs (AMD EPYC).", "Our DFT code, r²SCAN DFPT Γ-point phonons, permittivity and Born charges with their ground state (40 atoms, 24 k-points, further k-points of its own for the field's response): 13 min on 16 vCPUs (AMD EPYC).", "Our DFT code, r²SCAN DFPT Γ-point phonons with their ground state (40 atoms, 90 k-points): 33 min on 16 vCPUs (AMD EPYC).", "pydefect, finite-size charge corrections, 29 runs: 2 to 5 s each on 4 vCPUs (AMD EPYC), summing to 1.7 min.", "Its runs, timed or not, include those on the perfect crystal, and the semilocal search for the defect's structures."]}}